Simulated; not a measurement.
{"formula": "CaCrO4", "space_group": "I4_1/amd", "property": "point defect", "of": {"defect": "As on Cr's site"}, "method": {"name": "HSE06 supercell at one k-point, with the atoms held where r²SCAN left them after a search in PBEsol, and corrected for its size", "program": "VASP 6.6.1, with our DFT code for the band gap and the permittivities, and pydefect 0.10.1 for the correction", "known_error": "Only two deep acceptors' levels were checked, which were 0.06 and 0.13 eV deeper than measured; it binds localised holes less deeply than our study in r²SCAN, by up to 2 eV in the widest gaps."}, "notes": ["Charges from +1 to −1 were calculated, in a supercell of 48 atoms whose images lie 9.6 Å apart. There, at one mean-value k-point, away from Γ, VASP relaxed nine defect structures with PBEsol, and then, with r²SCAN, the best at each charge that the defect held. A relaxation stops, often at its first step in the second functional, once it is predicted to gain under 4 meV more in the first or 8 meV in the second, and that gain is counted. One that runs out of steps may have up to 50 meV left. The size correction (after Kumagai and Oba) uses a static permittivity of 7.0 to 9.9 by axis.", "Only the nearest neighbours are listed, so longer bonds may be left out.", "In such a compound of Cr, HSE06's gap may be too wide as well as too narrow, and the levels' depths err with it.", "The remaining notes are on the crystal's structure and ground state.", "In a chromate or an alkali metal's vanadate, the gap in r²SCAN can be too wide, as four were by 15 to 23% in our tests."], "caution": "Some of these results are doubtful; see the notes after them.", "structure": {"origin_choice": 2, "cell": {"a": 7.23, "c": 6.254}, "sites": [["Ca", "4a", 0, 0.75, 0.125], ["Cr", "4b", 0, 0.25, 0.375], ["O", "16h", 0, 0.0702, 0.2154]], "relaxed_in": "r²SCAN", "starting_structure": "a measured one from the Crystallography Open Database"}, "values": {"host_band_gap_eV": 3.69, "stable_charges": [0, -1], "further_charges_may_be_stable": true, "transition_levels": [{"charges": "0/-1", "above_valence_band_eV": 1.18, "below_conduction_band_eV": 2.52}]}, "ground_state": {"method": "r²SCAN", "program": "our DFT code", "energy_above_hull_meV_per_atom": 0, "magnetic_order": "none"}, "notes_on_the_results": {"notes": ["VASP then ran HSE06 on two of the defect's structures and on the perfect cell, with the atoms held. Those are the states that were stable in r²SCAN or might become so, and the hybrid hasn't tested any other charge. The valence-band top is the perfect cell's highest level, moved by r²SCAN's step from its k-point to the true top, and the gap of 3.7 eV is HSE06's by our DFT code.", "As the Fermi level rises through the gap, the defect's charge goes from 0 to −1. (0/−1) lies 1.18 eV above the valence-band top and 2.52 eV below the conduction-band bottom. No positive state was found to be stable in the gap (but no starting structure put a second hole into the first one's distortion).", "Counting from the valence-band top, the study from r²SCAN's energies, in the same gap, has (0/−1) at 1.88 eV. That study's energy at a charge of 0 isn't plain r²SCAN's, whose self-interaction tends to spread a carrier. The trapped hole's energy is taken from its orbital, as calculated in the same structure without that carrier.", "At a charge of −1, it has 4 O at 1.70 Å, where Cr had 4 O at 1.64 Å. At a charge of 0, with one unpaired electron and 68% of the atoms' spin on one O, it has 4 O at 1.67 to 1.76 Å, where Cr had 4 O at 1.64 Å.", "At a charge of 0, HSE06 leaves a force of 1.4 eV/Å, net of any in the perfect cell, on an atom, so that state might gain up to some tenths of an eV by relaxing. With self-interaction taken out, the study in r²SCAN traps a hole 1.88 eV from the valence-band top, at a charge of 0. Methods can differ by half an eV or more on such a carrier, even on one structure."]}, "run_times": {"this_property": ["Our DFT code, r²SCAN single point (12 atoms, 4×4×4 k-mesh): 8 s on 4 vCPUs (Intel Xeon Platinum 8488C).", "Our DFT code, HSE06 single point (12 atoms, 4×4×4 k-mesh): 18 s on 16 vCPUs (Intel Xeon).", "Our DFT code, r²SCAN single point with band energies (12 atoms, 5×5×5 k-mesh, bands at 4 k-points): 8 s on 4 vCPUs (Intel Xeon).", "Our DFT code, r²SCAN DFPT Γ-point phonons, permittivity and Born charges with their ground state (12 atoms, 5×5×5 k-mesh, further k-points of its own for the field's response): 21 s on 16 vCPUs (AMD EPYC).", "pydefect, finite-size charge corrections, 16 runs: 2 s each on 4 vCPUs, summing to 32 s.", "Its runs, timed or not, include those on the perfect crystal, and the semilocal search for the defect's structures."]}}